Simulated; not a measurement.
{"formula": "LaIrPtGa5", "space_group": "Imm2", "property": "plasma frequency and Fermi velocity", "method": {"name": "r²SCAN", "program": "The DFT code and BoltzTraP2 26.3.1", "known_error": "In our tests on 28 metals, its plasma frequencies missed the measured ones by 13% in the median and were mostly too high, most of all in the magnets Fe and FeSn, at 1.7 and 2.6 times the measured."}, "notes": ["BoltzTraP2 interpolated the bands from 645 irreducible k-points. The sums over the Fermi surface are at 300 K, without spin–orbit coupling. The plasma frequency is Drude's, unscreened. All electrons are taken to have one mean free path λ, which isn't calculated. Correlations that make electrons heavier are left out."], "structure": {"cell": {"a": 4.126, "b": 7.183, "c": 10.015}, "sites": [["La", "2a", 0, 0, 0], ["Ir", "2b", 0, 0.5, 0.2344], ["Pt", "2b", 0, 0.5, 0.7584], ["Ga", "2b", 0, 0.5, 0.9972], ["Ga", "4d", 0, 0.1891, 0.6504], ["Ga", "4d", 0, 0.196, 0.3514]], "relaxed_in": "r²SCAN", "starting_structure": "a calculated one from the Open Quantum Materials Database"}, "values": {"plasma_frequency_eV": 4.66, "rms_fermi_velocity_1e5_m_per_s": 7.13, "resistivity_times_mean_free_path_1e-16_ohm_m2": 17.3, "lowest_plasma_frequency_eV": 3.75, "highest_plasma_frequency_eV": 5.13, "resistivity_times_mean_free_path_along_best_axis_1e-16_ohm_m2": 14.3, "resistivity_times_mean_free_path_along_worst_axis_1e-16_ohm_m2": 24.9}, "ground_state": {"method": "r²SCAN", "program": "dft", "energy_above_hull_meV_per_atom": 51, "magnetic_order": "none"}, "notes_on_the_results": {"notes": ["The plasma frequency is 5.13 eV along a, 4.99 along c and 3.75 along b, with a root mean square of 4.66. On their own k-mesh, these sums have 0.30 states per eV and atom at the Fermi level.", "The resistivity times λ is 14.3 × 10⁻¹⁶ Ω m² along a, 15.9 along c and 24.9 along b, with a harmonic mean of 17.3."]}, "run_times": {"this_property": ["r²SCAN single point with band energies (8 atoms, 288 k-points, bands at 98 k-points): 42 s on 4 vCPUs (Intel Xeon).", "r²SCAN single point with band energies, 4 runs (8 atoms, 288 k-points): from 25 s (bands at 244 k-points) to 40 s (bands at 320 k-points) on 16 vCPUs (Intel Xeon), summing to 2.1 min.", "BoltzTraP2, band interpolation and Boltzmann transport, 3 runs (8 atoms): from 10 s (4 bands, 98 irreducible k-points) to 12 s (5 bands, 645 irreducible k-points) on 4 vCPUs (AMD EPYC), summing to 34 s.", "Together these used 38 vCPU-minutes."]}}